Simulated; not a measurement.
{"material": "P4/mmm MnIr(110) on Pm-3m FeNi₃(110)", "family": "joints between two conductors", "design": {"substrate": "FeNi3", "film": "MnIr", "fit": 1}, "method": "One abrupt interface between two stoichiometric slabs in vacuum, at 0 K, with the film strained to the substrate. Indices are on the axes of each space group's standard setting. Each crystal was relaxed beforehand in r²SCAN+rVV10 in VASP. The learned potential PET-MAD ranked its faces and endings, and with D3 chose the arrangement, and but for magnetic metals and some other magnets set the film's thinning and inner displacements and each slab's far face, which DFT holds as they are. r²SCAN+rVV10 in our DFT code (PAW, 480 eV, dipole correction) relaxed up to 6 Å on each side of the interface, and the same atoms of each slab alone, for up to three pairs of endings. The values are those of the pair with the highest work of separation less the cost of its two cuts, which is the potential's less what the bare slabs gain in DFT.", "check_against_measurements": {"summary": "The works were compared with published values for 30 pairs. The 6 pairs of solid elements, whose values rest on estimated surface energies, were 0.27 J/m² off (root mean square), but the 24 of a metal on a carbide, nitride or boride, mostly measured as liquid drops and then raised by 28% (the median by which the solid metals' calculated surface energies exceed their liquids' measured surface tensions), were 1.3 J/m² too high on average, and their differences hardly beat predicting none (1.15 against 1.26 J/m²). The work functions of 41 faces, nearly all of elements, were 0.31 eV off, and 0.11 eV too low on average. Works between other compounds, and the distance, are unchecked. About a fifth of the library was added after this comparison: most of its magnets, ordered alloys and semimetals, every crystal of over 24 atoms, and those with Pr, Nd or a noble gas.", "properties": {"work of separation": {"bar": "missed, with an error in a change of 1.18 J/m², against a bar of 0.45 and 1.44 for predicting no change", "least_change_taken_as_resolved": "1.45 J/m²"}, "contact potential": {"bar": "missed, with an error in a change of 0.41 eV, against a bar of 0.30 and 0.82 for predicting no change", "least_change_taken_as_resolved": "0.45 eV"}}}, "warnings": ["r²SCAN often makes a magnetic metal's moments too large, as it may MnIr's.", "Only one relative direction of the two magnets' spins was tried.", "Nothing tests how far the two crystals would react in time, or whether this interface could be grown. Other faces, endings or oxygen contents can give very different values."], "substrate": {"formula": "FeNi3", "space_group": "Pm-3m", "lattice_lengths_A": [3.505, 3.505, 3.505], "face": "(110)", "cells_in_the_ending": 1, "outer_planes_before_relaxing": "Ni₂, FeNi at 1.2 Å, Ni₂ at 2.5 Å", "on_the_relaxed_bare_face": "each element's outermost atom lies at a depth of 0.0 Å for Ni and 1.1 Å for Fe", "bare_work_function_eV": 4.43}, "film": {"formula": "MnIr", "space_group": "P4/mmm", "lattice_lengths_A": [2.728, 2.728, 3.598], "face": "(110)", "cells_in_the_ending": 1, "outer_planes_before_relaxing": "MnIr, MnIr at 1.9 Å", "on_the_relaxed_bare_face": "each element's outermost atom lies at a depth of 0.0 Å for Mn and 0.1 Å for Ir", "note": "The lattice lengths are the unstrained crystal's, and the bare levels the strained film's.", "bare_work_function_eV": 4.93}, "fit": "4 cells of MnIr(110) on 3 of FeNi₃(110), with [001] along [001], in 52.1 Å² and 108 atoms; the film is strained by −2.6% and −3.7% in the plane and +3.4% along its normal", "values": {"work_of_separation_J_per_m2": 4.4, "shortest_distance_across_A": 2.25, "contact_potential_eV": 0.49}, "standard_errors": {}, "definitions": {"work_of_separation_J_per_m2": "The energy to part the interface into two relaxed slabs, with the film still strained.", "shortest_distance_across_A": "The shortest distance between an atom of the substrate and one of the film.", "contact_potential_eV": "The film's work function less the substrate's, on the bare faces that join."}, "search": ["the learned potential PET-MAD, with D3's dispersion, relaxed 32 placings of 2 pairs of endings, and has a work of separation of 4.85 J/m² for this one", "FeNi₃ ends, before relaxing and in one cell of its face, in Ni₂, FeNi at 1.2 Å, Ni₂ at 2.5 Å", "MnIr ends, before relaxing and in one cell of its face, in MnIr, MnIr at 1.9 Å", "MnIr's (110) is (100) on the fcc-like axes that are often used for it", "the potential has no spin, and was given Cr in place of Fe and V in place of Mn", "in the search, ferromagnetic FeNi₃ kept its bulk's structure throughout", "in the search, magnetic MnIr kept its bulk's structure throughout"], "other_endings": ["in the same DFT with FeNi₃ ending in FeNi, Ni₂ at 1.2 Å, FeNi at 2.5 Å, which ranks 0.46 J/m² behind: contact potential +0.79 eV and work of separation 3.93 J/m², with a bare work function of 4.14 eV for FeNi₃ and Mn–Ni nearest across (its joined cell's furthest atom, of Mn, moved 0.31 Å)"], "bonding": "shortest distance across 2.25 Å (Mn–Ni, the film's atom first); contacts within 1.17 times their covalent radii and 0.7 Å of both atoms' shortest: Mn–Ni 15.4 per nm² at 2.25–2.72 Å, Ir–Ni 24.9 per nm² at 2.52–2.96 Å, Ir–Fe 5.8 per nm² at 2.86–3.19 Å", "magnetism": ["bulk MnIr is antiferromagnetic, with 3.4 µB on Mn, which came lowest from 6 collinear starts in VASP's r²SCAN before it was relaxed, by 252 meV for each magnetic atom; longer and non-collinear orders weren't tried, and the real crystal's may differ", "in our DFT code's spheres, which differ from VASP's, its magnetic atoms nearest the interface have 3.2 µB on Mn, against 3.8 µB on Mn at the bare face; inside the slab they have 3.2 µB on Mn", "MnIr's cells are counted as magnetic ones, and its slab's moments needn't cancel", "with spins started as in the bulk, the joined cell has 80.3 µB, and its parts 81.3"], "moments_of_the_structures_atoms_bohr_magnetons": [3.38, 0.87, 0.81, 0.81, 3.18, 0.82, 0.8, 0.8, 3.19, 0.82, 0.81, 0.8, 3.17, 0.81, 0.81, 0.79, 3.18, 0.82, 0.75, 0.73, 3.38, 0.86, 0.81, 0.81, 3.18, 0.82, 0.8, 0.8, 3.19, 0.83, 0.8, 0.81, 3.14, 0.81, 0.79, 0.8, 3.18, 0.81, 0.73, 0.74, 3.38, 0.86, 0.81, 0.81, 3.18, 0.82, 0.8, 0.8, 3.18, 0.82, 0.81, 0.81, 3.17, 0.81, 0.79, 0.78, 3.12, 0.82, 0.79, 0.78, 0.02, -3.72, 3.44, 0.15, -0.04, -3.25, 3.28, 0.01, -0.09, -3.35, 3.19, 0.1, 0.02, -3.72, 3.44, 0.16, -0.04, -3.25, 3.28, 0.05, -0.09, -3.39, 3.19, 0.18, 0.02, -3.72, 3.44, 0.15, -0.04, -3.25, 3.28, 0.01, -0.09, -3.35, 3.22, 0.1, 0.02, -3.72, 3.44, 0.15, -0.04, -3.25, 3.28, 0.04, -0.09, -3.39, 3.17, 0.23], "structure": {"cell_A": [[3.505, 0.0, 0.0], [0.0, 14.869, 0.0], [0.0, 0.0, 38.4]], "symbols": "Fe Ni Ni Ni Fe Ni Ni Ni Fe Ni Ni Ni Fe Ni Ni Ni Fe Ni Ni Ni Fe Ni Ni Ni Fe Ni Ni Ni Fe Ni Ni Ni Fe Ni Ni Ni Fe Ni Ni Ni Fe Ni Ni Ni Fe Ni Ni Ni Fe Ni Ni Ni Fe Ni Ni Ni Fe Ni Ni Ni Ir Mn Mn Ir Ir Mn Mn Ir Ir Mn Mn Ir Ir Mn Mn Ir Ir Mn Mn Ir Ir Mn Mn Ir Ir Mn Mn Ir Ir Mn Mn Ir Ir Mn Mn Ir Ir Mn Mn Ir Ir Mn Mn Ir Ir Mn Mn Ir", "substrate_atoms": 60, "positions_from_the_learned_potential_A": [[0.0, 2.48, 7.64], [0.0, 4.96, 7.64], [1.75, 3.72, 8.88], [1.75, 1.24, 8.88], [0.0, 0.0, 10.12], [0.0, 2.48, 10.12], [1.75, 1.24, 11.36], [1.75, 3.72, 11.36], [0.0, 2.48, 12.6], [0.0, 0.0, 12.6], [1.75, 3.72, 13.84], [1.75, 1.24, 13.84], [0.0, 0.0, 15.08], [0.0, 2.48, 15.08], [1.75, 1.24, 16.31], [1.75, 3.72, 16.31], [0.0, 2.48, 17.55], [0.0, 0.0, 17.55], [1.75, 3.72, 18.79], [1.75, 1.24, 18.79], [0.0, 7.43, 7.64], [0.0, 9.91, 7.64], [1.75, 8.67, 8.88], [1.75, 6.2, 8.88], [0.0, 4.96, 10.12], [0.0, 7.43, 10.12], [1.75, 6.2, 11.36], [1.75, 8.67, 11.36], [0.0, 7.43, 12.6], [0.0, 4.96, 12.6], [1.75, 8.67, 13.84], [1.75, 6.2, 13.84], [0.0, 4.96, 15.08], [0.0, 7.43, 15.08], [1.75, 6.2, 16.31], [1.75, 8.67, 16.31], [0.0, 7.43, 17.55], [0.0, 4.96, 17.55], [1.75, 8.67, 18.79], [1.75, 6.2, 18.79], [0.0, 12.39, 7.64], [0.0, 14.87, 7.64], [1.75, 13.63, 8.88], [1.75, 11.15, 8.88], [0.0, 9.91, 10.12], [0.0, 12.39, 10.12], [1.75, 11.15, 11.36], [1.75, 13.63, 11.36], [0.0, 12.39, 12.6], [0.0, 9.91, 12.6], [1.75, 13.63, 13.84], [1.75, 11.15, 13.84], [0.0, 9.91, 15.08], [0.0, 12.39, 15.08], [1.75, 11.15, 16.31], [1.75, 13.63, 16.31], [0.0, 12.39, 17.55], [0.0, 9.91, 17.55], [1.75, 13.63, 18.79], [1.75, 11.15, 18.79], [0.05, 10.44, 30.76], [1.8, 8.58, 30.76], [1.8, 10.44, 28.76], [0.05, 8.58, 28.76], [0.05, 10.44, 26.77], [1.8, 8.58, 26.77], [1.8, 10.44, 24.77], [0.05, 8.58, 24.77], [0.05, 10.44, 22.78], [1.8, 8.58, 22.78], [1.8, 10.44, 20.78], [0.05, 8.58, 20.78], [0.05, 6.72, 30.76], [1.8, 4.86, 30.76], [1.8, 6.72, 28.76], [0.05, 4.86, 28.76], [0.05, 6.72, 26.77], [1.8, 4.86, 26.77], [1.8, 6.72, 24.77], [0.05, 4.86, 24.77], [0.05, 6.72, 22.78], [1.8, 4.86, 22.78], [1.8, 6.72, 20.78], [0.05, 4.86, 20.78], [0.05, 3.0, 30.76], [1.8, 1.15, 30.76], [1.8, 3.0, 28.76], [0.05, 1.15, 28.76], [0.05, 3.0, 26.77], [1.8, 1.15, 26.77], [1.8, 3.0, 24.77], [0.05, 1.15, 24.77], [0.05, 3.0, 22.78], [1.8, 1.15, 22.78], [1.8, 3.0, 20.78], [0.05, 1.15, 20.78], [0.05, 14.16, 30.76], [1.8, 12.3, 30.76], [1.8, 14.16, 28.76], [0.05, 12.3, 28.76], [0.05, 14.16, 26.77], [1.8, 12.3, 26.77], [1.8, 14.16, 24.77], [0.05, 12.3, 24.77], [0.05, 14.16, 22.78], [1.8, 12.3, 22.78], [1.8, 14.16, 20.78], [0.05, 12.3, 20.78]], "relaxed_positions_A": [[0.0, 2.48, 7.64], [0.0, 4.96, 7.64], [1.75, 3.72, 8.88], [1.75, 1.24, 8.88], [0.0, 0.0, 10.12], [0.0, 2.48, 10.12], [1.75, 1.24, 11.36], [1.75, 3.72, 11.36], [0.0, 2.48, 12.6], [0.0, 0.0, 12.6], [1.75, 3.71, 13.83], [1.76, 1.23, 13.85], [0.01, 0.0, 15.11], [0.01, 2.46, 15.1], [1.76, 1.24, 16.35], [1.76, 3.69, 16.28], [0.01, 2.44, 17.71], [0.01, -0.02, 17.59], [1.76, 3.8, 18.66], [1.77, 1.16, 18.82], [0.0, 7.43, 7.64], [0.0, 9.91, 7.64], [1.75, 8.67, 8.88], [1.75, 6.2, 8.88], [0.0, 4.96, 10.12], [0.0, 7.43, 10.12], [1.75, 6.2, 11.36], [1.75, 8.67, 11.36], [0.0, 7.43, 12.6], [0.0, 4.96, 12.6], [1.76, 8.67, 13.85], [1.75, 6.19, 13.83], [0.0, 4.95, 15.08], [0.01, 7.43, 15.09], [1.76, 6.2, 16.27], [1.76, 8.65, 16.35], [0.01, 7.43, 17.7], [0.01, 4.94, 17.5], [1.77, 8.69, 18.81], [1.76, 6.07, 18.66], [0.0, 12.39, 7.64], [0.0, 14.87, 7.64], [1.75, 13.63, 8.88], [1.75, 11.15, 8.88], [0.0, 9.91, 10.12], [0.0, 12.39, 10.12], [1.75, 11.15, 11.36], [1.75, 13.63, 11.36], [0.0, 12.39, 12.6], [0.0, 9.91, 12.6], [1.76, 13.63, 13.83], [1.76, 11.14, 13.83], [0.01, 9.9, 15.11], [0.01, 12.38, 15.06], [1.76, 11.13, 16.27], [1.76, 13.63, 16.27], [0.01, 12.37, 17.58], [0.01, 9.89, 17.59], [1.76, 13.54, 18.67], [1.76, 11.18, 18.67], [0.03, 10.46, 30.58], [1.78, 8.6, 30.58], [1.78, 10.46, 28.59], [0.03, 8.6, 28.59], [0.03, 10.46, 26.59], [1.78, 8.6, 26.59], [1.78, 10.46, 24.63], [0.03, 8.6, 24.63], [0.03, 10.46, 22.62], [1.78, 8.6, 22.69], [1.78, 10.42, 20.79], [0.03, 8.61, 20.63], [0.03, 6.74, 30.58], [1.78, 4.88, 30.58], [1.78, 6.74, 28.59], [0.03, 4.88, 28.59], [0.03, 6.74, 26.59], [1.78, 4.88, 26.59], [1.78, 6.74, 24.63], [0.03, 4.88, 24.6], [0.03, 6.74, 22.62], [1.78, 4.88, 22.58], [1.78, 6.8, 20.78], [0.03, 4.89, 20.46], [0.03, 3.02, 30.58], [1.78, 1.17, 30.58], [1.78, 3.02, 28.59], [0.03, 1.17, 28.59], [0.03, 3.02, 26.59], [1.78, 1.17, 26.59], [1.78, 3.03, 24.62], [0.03, 1.17, 24.63], [0.03, 3.03, 22.61], [1.78, 1.17, 22.69], [1.78, 2.97, 20.76], [0.03, 1.16, 20.63], [0.03, 14.18, 30.58], [1.78, 12.32, 30.58], [1.78, 14.18, 28.59], [0.03, 12.32, 28.59], [0.03, 14.18, 26.59], [1.78, 12.32, 26.59], [1.78, 14.17, 24.63], [0.03, 12.32, 24.61], [0.03, 14.17, 22.63], [1.78, 12.32, 22.59], [1.78, 14.23, 20.81], [0.02, 12.33, 20.44]], "largest_force_eV_per_A": 0.033}, "run_times": ["structure search with the learned potential PET-MAD and D3 (108 atoms): 91 s on 16 vCPUs (AMD EPYC).", "r²SCAN+rVV10 relaxation of a slab in our DFT code, 5 runs (48 to 108 atoms): 60 to 3,799 s each on 16 vCPUs (AMD EPYC).", "r²SCAN+rVV10 single point of a slab in our DFT code, 2 runs (108 atoms): 285 to 631 s each on 60 vCPUs (AMD EPYC).", "r²SCAN+rVV10 single point of a slab in our DFT code, 3 runs (48 to 60 atoms): 18 to 85 s each on 16 vCPUs (AMD EPYC)."]}